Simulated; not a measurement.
{"formula": "Hf4GaP", "space_group": "P4/mcc", "property": "electric field gradients and quadrupole couplings", "method": {"name": "r²SCAN", "program": "dft", "known_error": "In our tests on 74 crystals, 83 quadrupole couplings of various elements lay typically 10% from the measured ones, and within 25% four times in five, though small ones can be far off."}, "notes": ["The gradients are for atoms at rest. Vzz is the tensor's principal value of largest size. A coupling is the size of eQVzz/h, for the isotope's tabulated quadrupole moment Q (Stone, IAEA, INDC(NDS)-0833, 2021).", "Spin–orbit coupling is left out, which can move the gradients at and beside Hf. In our tests it moved some heavy elements' by next to nothing, and Bi's in Bi₂Se₃ by over half."], "caution": "Some of these results are doubtful; see the notes after them.", "structure": {"cell": {"a": 6.514, "c": 5.243}, "sites": [["Hf", "8m", 0.1619, 0.3491, 0], ["Ga", "2a", 0, 0, 0.25], ["P", "2c", 0.5, 0.5, 0.25]], "relaxed_in": "r²SCAN", "starting_structure": "a calculated one, made by putting other elements into a structure from the Materials Project or the Crystallography Open Database and relaxing it with the learned potential PET-OMat"}, "values": {"sites": {"Hf": {"Vzz_1e21_V_per_m2": 7.48, "asymmetry": 0.06, "isotope": "177Hf", "quadrupole_coupling_size_MHz": 610, "highest_NQR_line_MHz": 131}, "Ga": {"Vzz_1e21_V_per_m2": 6.27, "asymmetry": 0.0, "Vzz_axis": "along c (towards a neighbouring Ga)", "isotope": "69Ga", "quadrupole_coupling_size_MHz": 25.9, "highest_NQR_line_MHz": 13.0}, "P": {"Vzz_1e21_V_per_m2": 7.43, "asymmetry": 0.0}}}, "ground_state": {"method": "r²SCAN", "program": "dft", "energy_above_hull_meV_per_atom": 30, "magnetic_order": "none"}, "notes_on_the_results": {"notes": ["By Löwdin's projections, Ga's p orbital along the axis of Vzz holds 0.73 electrons, and the two across it 0.96 each on average. These counts move charge from anions to cations, so they compare only between sites with like neighbours, and to about 0.03 electron. In our tests such counts followed large changes of a gradient, but not always those of about 10%.", "At Hf and P, a coarser mesh of k-points may change the gradient by up to a quarter, or by 0.04 × 10²¹ V/m² where it is small.", "The remaining notes are on the crystal's structure and ground state.", "The crystal lies 30 meV per atom above another structure of this formula, one built by analogy with a form of Hf₄GaGe, in space group I422."]}, "run_times": {"this_property": ["r²SCAN single point with electric field gradients (12 atoms, 800 k-points): 26 s on 16 vCPUs (Intel Xeon).", "r²SCAN single point with electric field gradients (12 atoms, 384 k-points): 38 s on 4 vCPUs (Intel Xeon).", "r²SCAN single point (12 atoms, 384 k-points): 82 s on 4 vCPUs (Intel Xeon).", "Together these used 15 vCPU-minutes."]}}